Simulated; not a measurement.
{"property": "migration barrier, by several methods", "host": "SnO2", "host_structure": "rutile", "defect": "interstitial Co", "charge": 2, "unpaired_electrons": 3, "definition": "The highest point of the lowest path that was found on which the guest can travel without end in at least one direction, counted from the defect's lowest form (a form is a relaxed local minimum), at a fixed charge and spin. As for diffusion in equilibrium, the path needn't pass through that form, though a guest that starts there has to get out of it first. The guest may take a host atom's site while that atom stays beside it (within 3.3 Å for the lowest form, unless the path has a lower one, and about 4.7 Å on the way, or 0.3 Å more in the larger cell). It leaves out the energy to form the defect, and any trapping at others. That path is r²SCAN's, for travel along [0 0 1]. A rough first look in r²SCAN tried the charges +3, +2, +1 and 0, and set aside 0, for which it had no lowest form that held its carriers. This one was taken as the lowest of the rest over part of the gap. It needn't be the stable one at a given Fermi level.", "in_every_method": "The structures are r²SCAN's, in fixed supercells on the host's r²SCAN lattice, and the other methods' values are at those. A method shares the doubts of those that it builds on. There is no zero-point, thermal or spin–orbit term, and the two functionals have no added dispersion term. The number of unpaired electrons is held. A charged cell has a uniform background, and no correction, which would nearly cancel in a barrier.", "check_against_measurements": "The only measured barriers of interstitials in oxides were of H, Li and He in TiO₂, SnO₂ and In₂O₃. The methods agreed far better with each other than with those. The search can miss a lower form or path, which no later method would mend, and a measured barrier can include trapping or be along a harder direction.", "methods": [{"method": "r²SCAN", "program": "dft", "how": "Plane-wave PAW DFT, on the host's r²SCAN lattice, with the supercell fixed and all atoms free. Forms were relaxed from many starts and joined by climbing-image elastic bands, in r²SCAN at 420 eV, in 72 sites with one mean-value k-point. The search then went on from its low forms and hops in 270 sites with one mean-value k-point. In all it took 102 relaxations and 44 bands in r²SCAN. r²SCAN's barrier is from single points on the deciding structures, at 520 eV with 2×2×2 k-points. Those runs were made earlier, and aren't among the times below.", "known_error": "It missed 5 measured barriers in oxides by 0.42 eV on average (at worst 1.16 too low).", "barrier_eV": 0.22}, {"method": "HSE06", "program": "dft", "how": "r²SCAN's value, plus the change from r²SCAN to HSE06 in self-consistent single points, in 72 sites at 520 eV with one mean-value k-point.", "known_error": "It missed 5 measured barriers in oxides by 0.44 eV on average (at worst 1.17 too low).", "barrier_eV": 0.23}, {"method": "RPA+ on r²SCAN's orbitals", "program": "dft", "how": "r²SCAN's value, plus the change from r²SCAN to exact exchange with random-phase correlation and a local short-range correction, evaluated once on r²SCAN's orbitals. That is for the whole cell of 72 sites at 500 eV, without the cores' correlation, at the one k-point (½, ½, 0).", "known_error": "It missed 5 measured barriers in oxides by 0.47 eV on average (at worst 1.16 too low). Another k-point moved its change by up to 0.24 eV in a test with a small gap, and by 0.03 or less in four others.", "barrier_eV": 0.27, "each_run_with_its_scf": ["22.2 minutes on 32 vCPUs, with 25 GiB", "27.9 minutes on 32 vCPUs, with 25 GiB"]}, {"method": "RPA+ on HSE06's orbitals", "program": "dft", "how": "HSE06's value, plus the change from HSE06 to exact exchange with random-phase correlation and a local short-range correction, evaluated once on HSE06's orbitals. That is for the whole cell of 72 sites at 500 eV, without the cores' correlation, at the one k-point (½, ½, 0).", "known_error": "It missed 5 measured barriers in oxides by 0.47 eV on average (at worst 1.16 too low). Other k-points moved its change by up to 0.05 eV in five hops in Si and Ge.", "barrier_eV": 0.26, "each_run_with_its_scf": ["28.2 minutes on 32 vCPUs, with 36 GiB", "29.6 minutes on 32 vCPUs, with 36 GiB"]}, {"method": "CCSD(T) embedded in RPA+", "program": "dft", "how": "The value in RPA+ on HSE06's orbitals, plus the change when coupled cluster with singles, doubles and perturbative triples replaces it for 47 electrons on and around 1 Co and 4 O, in the same cell and at the same k-point. It keeps about 8 to 11 virtual natural orbitals for each occupied one, with an MP2 correction for more. The rest of the crystal stays in RPA+.", "known_error": "It missed 5 measured barriers in oxides by 0.46 eV on average (at worst 1.13 too low). A larger region or more virtual orbitals moved it by up to 0.03 eV in five simple closed-shell hops.", "barrier_eV": 0.26, "each_run_with_its_scf_and_rpa": ["85.2 minutes on 60 vCPUs, with 52 GiB", "64.9 minutes on 60 vCPUs, with 53 GiB"]}], "warnings_in_those_runs": {"correlation_precision": "With these settings, the correlated method runs partly below double precision."}, "structures": {"about": "r²SCAN's places in the smaller cell, in Å, of the atoms near the change, at the minimum and then at the saddle, where like atoms are paired by nearness. The saddle needn't lie beside the minimum, so the arrows needn't show a single hop, and an atom's periodic image may be nearer to the guest than the place that is shown. A star marks CCSD(T)'s region.", "unit_cell_ang": [[4.76, 0.0, 0.0], [0.0, 4.76, 0.0], [0.0, 0.0, 3.2]], "supercell_ang": [[9.52, 0.0, 0.0], [0.0, 9.52, 0.0], [4.76, 4.76, 9.601]], "atoms": ["Co* 0.00 0.00 0.00 → 0.00 0.00 -0.79", "O* 1.06 1.59 0.00 → 0.97 1.48 -0.04", "O* -1.06 -1.59 0.00 → -0.98 -1.48 -0.04", "O* 1.36 -0.84 -1.47 → 1.48 -0.97 -1.55", "O* -1.37 0.84 -1.47 → -1.49 0.97 -1.55", "O -1.36 0.84 1.47 → -1.46 0.88 1.53", "O 1.37 -0.84 1.48 → 1.46 -0.88 1.53", "Sn 2.64 0.05 0.00 → 2.60 0.03 0.05", "Sn -2.64 -0.05 0.00 → -2.61 -0.04 0.05", "Sn 0.01 -2.49 -1.63 → 0.03 -2.60 -1.64", "Sn -0.01 2.49 -1.63 → -0.04 2.60 -1.64", "O 0.91 1.49 -3.18 → 0.88 1.46 -3.12", "O -0.91 -1.49 -3.18 → -0.89 -1.46 -3.12", "Sn -0.01 2.49 1.63 → -0.02 2.39 1.61", "Sn 0.01 -2.49 1.63 → 0.01 -2.39 1.61"]}, "run_times": ["r²SCAN single point, in the DFT code, 2 runs (73 atoms): 9 to 26 s each on 16 vCPUs (AMD EPYC).", "HSE06 single point, in the DFT code, 2 runs (73 atoms): 62 to 238 s each on 16 vCPUs (AMD EPYC).", "RPA+ single point on r²SCAN's orbitals, in the DFT code, 2 runs (73 atoms): 1,334 to 1,673 s each on 32 vCPUs (AMD EPYC).", "RPA+ single point on HSE06's orbitals, in the DFT code, 2 runs (73 atoms): 1,691 to 1,776 s each on 32 vCPUs (AMD EPYC).", "CCSD(T) within RPA+ single point on HSE06's orbitals, in the DFT code, 2 runs (73 atoms): 3,894 to 5,115 s each on 60 vCPUs (Intel Xeon)."]}